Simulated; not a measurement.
{"material": "amorphous SiO₂/largely crystalline HfO₂ with an oxide layer of 50% C and 50% Ca", "family": "dipole layers between amorphous silica and largely crystalline hafnia", "design": {"dopant": "C", "codopant": "Ca", "share": 50}, "added_cations_1e14_per_cm2": {"C": 3.63, "Ca": 3.63}, "method": "Learned potentials made this structure. NEP89 quenched the two films, and PET-MAD relaxed them, and then, with every mass set to 25 u, melted the middle of the stack at 5000 K, held it at 3200 K for 4.5 ps, cooled it to 1400 K in 9 ps and then to 100 K, and relaxed it. r²SCAN at 500 eV (PAW, Γ point, dipole correction) then relaxed it for up to 12 steps, towards 0.12 eV/Å. Atoms tagged 0 stayed where the potentials put them, and those tagged 2 moved as one body. The undoped stacks' and crystalline oxides' values were calculated beforehand in the DFT code, with the same PAW files. A threshold shift is the vacuum step of a blank, which is the same stack with a layer of HfO₂, less this stack's. In trials with C alone, no chain of bonds joined the silica to the hafnia in 12 of 16 cells. The shift of such a cell is that of two separate faces with the oxide between them, and not of a bonded gate stack. About half of the carbon was free CO₂.", "check_against_measurements": "This method missed its check: for six elements, differences between mean shifts were 0.32 V off, where 0.25 was allowed and predicting no change gives 0.44. That supports a large change's direction, and not its size. The other quantities are unchecked. No measured shift was compared for C. No measured shift was compared for Ca.", "limits": "There is no silicon channel, gate metal or fixed charge, and the layer was put at the interface by hand. The potentials have no explicit long-range electrostatics. PET-MAD's energies favour large dipoles more than r²SCAN's do, so it probably exaggerates differences between layers. The slab's free faces can set its gap. The melt's height is fixed by an assumed volume for each oxide, which the added thickness mostly repeats.", "note": "This is one small glass. Its step scatters from glass to glass by 0.6 to 1.2 V, depending on the layer, so only the mean of many is a prediction. A state's shares are as the DFT code divides it among the atoms, and another division would give other shares.", "zero_of_the_shifts": "The blank only adds HfO₂ to HfO₂, which should shift nothing, yet its vacuum step lies 0.26 ± 0.05 V from that of the stack with no layer, for an unknown cause. So the zero of these shifts is unsure by about that much, and those from the blank were mostly more negative than the measured ones.", "threshold_shift_of_all_cells_V": {"mean": -0.777, "standard_error": 0.092, "cells": 124, "mean_from_the_stack_with_no_layer": -0.517}, "r2SCAN": {"vacuum_step_hafnia_less_silica_eV": -1.763, "slab_gap_eV": 4.161, "highest_filled_state_shares": {"O": 0.95, "Si": 0.04, "Hf": 0.0, "Ca": 0.01, "C": 0.0}, "lowest_empty_state_shares": {"O": 0.39, "Si": 0.0, "Hf": 0.61, "Ca": 0.0, "C": 0.0}, "threshold_shift_V": 0.17, "largest_force_left_eV_per_angstrom": 1.435, "dopants": {"C": {"effective_coordination_number": 2.92, "oxygen_bond_angstrom": 1.279, "share_of_its_oxygens_on_Si": 0.25, "share_of_its_oxygens_on_Hf": 0.42}, "Ca": {"effective_coordination_number": 5.31, "oxygen_bond_angstrom": 2.344, "share_of_its_oxygens_on_Si": 0.17, "share_of_its_oxygens_on_Hf": 0.61}}, "Si_O_Si_bridges": 46, "oxygens_on_one_Si": 5, "O_O_bonds": 0}, "structure_from_the_learned_potentials": {"cell_angstrom": [10.5, 10.5, 29.0], "elements": "O O O Si O O Si O O Si Si Si O O Si Si O Si O Si O Si Si Si O O Si O Si O O O Si Si O O Si O O Si O O Si O O O O O O O O O O Si O Si Si O O Si O O O O O O O O Si O O O O O O O Hf Hf Hf Hf Hf Hf O Hf O Hf O O O O Hf O Hf O O O Hf O O Hf O O O O O O Hf Hf O O O O Hf Hf O O O O O O O O O O Hf O O O O O Hf Hf Hf Hf O Hf O Hf O O O O O Hf O Ca O O Ca O C O C O C C O O O O O O Ca Ca", "tags": "10010000100000111011110111110010001010000100001011110011000110000111010121122221211111121222112222112211111121212121211121222121221122221212122111111111111111111111", "positions_angstrom": [[10.057, 1.766, 12.873], [1.394, 6.51, 7.263], [8.62, 4.161, 5.006], [0.754, 6.644, 10.889], [8.257, 10.079, 8.546], [5.277, 7.773, 5.478], [3.845, 8.242, 6.046], [9.301, 0.424, 6.444], [5.197, 8.462, 9.843], [4.896, 7.31, 8.756], [1.675, 0.043, 8.632], [8.517, 4.153, 8.134], [9.757, 8.275, 7.177], [2.667, 0.768, 7.594], [7.999, 10.202, 10.144], [6.122, 1.705, 11.126], [4.742, 1.832, 11.969], [6.628, 7.547, 6.332], [4.342, 6.031, 9.559], [0.942, 0.966, 13.121], [3.962, 1.856, 9.685], [7.696, 7.831, 12.16], [4.367, 3.67, 6.049], [4.797, 8.702, 11.386], [8.973, 0.904, 10.704], [10.133, 5.721, 11.525], [8.692, 5.15, 11.061], [8.503, 8.062, 13.481], [2.022, 5.938, 5.881], [6.277, 7.185, 7.898], [8.196, 8.778, 10.9], [3.202, 4.806, 5.914], [3.911, 0.792, 6.584], [8.727, 9.536, 7.095], [6.32, 2.611, 9.714], [3.847, 7.892, 7.65], [8.82, 2.043, 11.856], [3.892, 2.138, 5.626], [4.679, 3.568, 7.638], [0.535, 7.675, 7.984], [0.061, 2.708, 6.175], [8.824, 3.618, 11.549], [7.195, 4.681, 5.676], [7.486, 8.92, 6.264], [1.434, 8.998, 8.228], [0.747, 5.16, 5.164], [7.245, 1.907, 12.343], [3.81, 9.864, 5.803], [0.201, 7.09, 9.449], [6.492, 0.206, 10.545], [4.058, 10.072, 11.61], [2.26, 1.442, 12.333], [7.202, 4.192, 7.214], [10.064, 4.243, 5.826], [7.643, 6.238, 11.654], [3.71, 6.027, 11.068], [5.148, 2.332, 8.566], [7.341, 6.294, 5.615], [0.371, 0.977, 8.43], [3.371, 0.996, 11.05], [2.166, 0.204, 10.148], [2.702, 7.331, 5.291], [9.688, 4.899, 7.277], [8.979, 2.593, 8.25], [5.714, 4.137, 5.198], [2.116, 5.777, 10.885], [4.593, 5.226, 12.115], [8.376, 4.996, 9.484], [9.943, 1.676, 7.299], [3.718, 7.529, 11.788], [5.21, 1.019, 7.58], [1.208, 1.194, 14.772], [9.973, 0.816, 23.994], [4.853, 4.302, 18.364], [6.292, 1.875, 19.689], [1.224, 3.21, 21.978], [2.976, 4.627, 22.459], [1.223, 1.964, 23.566], [8.229, 7.209, 23.569], [9.839, 5.708, 18.381], [6.475, 4.628, 22.459], [6.415, 5.717, 18.863], [5.615, 1.225, 16.688], [8.178, 8.302, 19.774], [1.115, 4.465, 18.391], [6.552, 0.484, 18.207], [2.96, 5.138, 16.436], [8.235, 8.458, 21.987], [0.948, 1.478, 16.97], [1.225, 5.737, 22.179], [9.976, 9.873, 22.472], [1.227, 8.459, 21.986], [1.228, 3.138, 19.875], [8.202, 9.613, 18.14], [9.979, 8.505, 23.948], [2.975, 8.507, 23.942], [8.225, 1.962, 23.564], [2.973, 3.259, 23.934], [3.866, 7.844, 14.835], [4.951, 6.429, 13.766], [9.974, 3.258, 23.939], [4.724, 0.489, 22.175], [8.305, 1.676, 18.168], [4.595, 9.938, 14.471], [10.161, 6.517, 16.656], [9.896, 9.692, 20.232], [4.843, 8.511, 19.836], [3.037, 5.435, 18.446], [4.726, 5.741, 22.171], [4.117, 4.707, 14.611], [6.472, 3.258, 23.93], [2.98, 2.081, 19.372], [2.973, 9.875, 22.468], [8.29, 2.991, 19.743], [2.98, 6.064, 23.987], [2.996, 4.512, 20.324], [8.227, 0.485, 22.18], [9.96, 7.153, 19.784], [0.882, 8.064, 11.73], [2.969, 9.256, 20.34], [2.974, 0.819, 23.99], [6.508, 6.284, 14.75], [1.222, 0.487, 22.181], [4.722, 3.215, 21.976], [6.474, 9.876, 22.468], [6.516, 4.343, 20.372], [6.476, 6.065, 23.986], [6.517, 7.135, 20.263], [8.23, 3.209, 21.978], [8.227, 5.738, 22.175], [9.891, 0.325, 18.305], [4.691, 3.034, 19.894], [4.723, 1.964, 23.56], [4.728, 7.211, 23.566], [9.975, 6.063, 23.992], [9.976, 4.624, 22.464], [3.512, 3.015, 15.888], [1.226, 7.21, 23.57], [7.894, 6.933, 18.15], [6.477, 8.507, 23.939], [0.961, 9.532, 18.115], [4.726, 8.463, 21.983], [6.472, 0.818, 23.988], [1.137, 8.477, 19.785], [6.035, 8.166, 12.374], [4.994, 1.695, 14.487], [9.926, 4.297, 20.337], [10.022, 0.18, 15.944], [1.484, 7.803, 16.312], [0.604, 9.89, 12.862], [3.838, 9.147, 15.07], [6.569, 9.663, 20.303], [0.859, 8.601, 12.926], [1.048, 8.002, 13.972], [3.531, 4.25, 15.657], [0.52, 0.942, 15.887], [4.596, 6.824, 18.664], [8.172, 4.453, 18.382], [10.259, 1.821, 19.671], [4.868, 9.808, 18.366], [2.969, 9.533, 15.936], [1.906, 7.057, 18.58], [3.304, 0.769, 17.413], [8.303, 7.305, 15.532]]}, "structure_after_r2SCAN": {"cell_angstrom": [10.5, 10.5, 29.0], "elements": "O O O Si O O Si O O Si Si Si O O Si Si O Si O Si O Si Si Si O O Si O Si O O O Si Si O O Si O O Si O O Si O O O O O O O O O O Si O Si Si O O Si O O O O O O O O Si O O O O O O O Hf Hf Hf Hf Hf Hf O Hf O Hf O O O O Hf O Hf O O O Hf O O Hf O O O O O O Hf Hf O O O O Hf Hf O O O O O O O O O O Hf O O O O O Hf Hf Hf Hf O Hf O Hf O O O O O Hf O Ca O O Ca O C O C O C C O O O O O O Ca Ca", "tags": "10010000100000111011110111110010001010000100001011110011000110000111010121122221211111121222112222112211111121212121211121222121221122221212122111111111111111111111", "positions_angstrom": [[10.122, 1.828, 12.781], [1.394, 6.51, 7.263], [8.62, 4.161, 5.006], [0.664, 6.64, 10.818], [8.257, 10.079, 8.546], [5.277, 7.773, 5.478], [3.845, 8.242, 6.046], [9.301, 0.424, 6.444], [5.198, 8.495, 9.818], [4.896, 7.31, 8.756], [1.675, 0.043, 8.632], [8.517, 4.153, 8.134], [9.757, 8.275, 7.177], [2.667, 0.768, 7.594], [7.971, 10.141, 10.118], [6.171, 1.713, 11.067], [4.813, 1.865, 11.903], [6.628, 7.547, 6.332], [4.31, 6.051, 9.576], [1.051, 1.079, 12.872], [3.965, 1.901, 9.651], [7.592, 7.777, 12.042], [4.367, 3.67, 6.049], [4.704, 8.685, 11.341], [8.989, 0.787, 10.732], [10.023, 5.801, 11.542], [8.639, 5.127, 11.043], [8.455, 8.164, 13.275], [2.022, 5.938, 5.881], [6.277, 7.185, 7.898], [8.052, 8.646, 10.734], [3.202, 4.806, 5.914], [3.911, 0.792, 6.584], [8.727, 9.536, 7.095], [6.358, 2.611, 9.672], [3.847, 7.892, 7.65], [8.862, 2.013, 11.79], [3.892, 2.138, 5.626], [4.679, 3.568, 7.638], [0.535, 7.675, 7.984], [0.061, 2.708, 6.175], [8.836, 3.578, 11.442], [7.195, 4.681, 5.676], [7.486, 8.92, 6.264], [1.434, 8.998, 8.228], [0.747, 5.16, 5.164], [7.292, 1.895, 12.314], [3.81, 9.864, 5.803], [0.102, 6.994, 9.366], [6.5, 0.208, 10.523], [4.113, 10.12, 11.661], [2.282, 1.641, 12.044], [7.202, 4.192, 7.214], [10.064, 4.243, 5.826], [7.525, 6.129, 11.704], [3.591, 6.087, 11.057], [5.148, 2.332, 8.566], [7.341, 6.294, 5.615], [0.371, 0.977, 8.43], [3.433, 1.02, 10.979], [2.272, 0.124, 10.105], [2.702, 7.331, 5.291], [9.688, 4.899, 7.277], [8.979, 2.593, 8.25], [5.714, 4.137, 5.198], [2.007, 5.757, 10.868], [4.444, 5.321, 12.161], [8.335, 5.023, 9.467], [9.943, 1.676, 7.299], [3.487, 7.644, 11.575], [5.21, 1.019, 7.58], [1.505, 1.361, 14.452], [10.39, 0.616, 23.207], [5.267, 4.069, 17.556], [6.757, 1.654, 19.16], [1.64, 3.009, 21.191], [3.393, 4.426, 21.672], [1.64, 1.764, 22.778], [8.646, 7.008, 22.782], [10.269, 5.474, 17.659], [6.892, 4.427, 21.671], [6.83, 5.494, 18.0], [5.91, 1.298, 16.428], [8.604, 8.044, 19.042], [1.588, 4.226, 17.559], [6.947, 0.254, 17.684], [3.672, 5.081, 15.484], [8.652, 8.258, 21.199], [1.312, 1.343, 16.651], [1.642, 5.537, 21.391], [10.393, 9.672, 21.685], [1.644, 8.258, 21.198], [1.653, 2.913, 19.081], [8.6, 9.343, 17.397], [10.396, 8.305, 23.161], [3.392, 8.306, 23.155], [8.642, 1.761, 22.777], [3.39, 3.059, 23.147], [4.095, 7.784, 14.519], [5.263, 6.226, 13.843], [10.391, 3.057, 23.152], [5.141, 0.288, 21.388], [8.679, 1.415, 17.527], [5.2, 9.785, 14.376], [10.631, 6.356, 16.001], [10.299, 9.473, 19.515], [5.233, 8.251, 19.042], [3.466, 5.198, 17.616], [5.144, 5.541, 21.384], [5.222, 4.04, 14.32], [6.889, 3.058, 23.142], [3.407, 1.846, 18.719], [3.39, 9.675, 21.681], [8.701, 2.801, 19.016], [3.397, 5.864, 23.2], [3.423, 4.313, 19.515], [8.644, 0.284, 21.392], [10.402, 6.936, 19.073], [0.761, 8.198, 11.43], [3.388, 9.069, 19.547], [3.391, 0.618, 23.203], [6.761, 6.294, 14.956], [1.639, 0.286, 21.394], [5.139, 3.014, 21.188], [6.891, 9.675, 21.68], [6.914, 4.179, 19.563], [6.893, 5.864, 23.199], [6.912, 6.919, 19.434], [8.647, 3.009, 21.19], [8.644, 5.537, 21.388], [10.272, 0.115, 17.714], [5.138, 2.823, 19.106], [5.14, 1.764, 22.772], [5.145, 7.01, 22.778], [10.392, 5.862, 23.204], [10.393, 4.424, 21.676], [3.719, 2.776, 15.372], [1.643, 7.009, 22.783], [8.416, 6.677, 17.478], [6.894, 8.306, 23.152], [1.289, 9.264, 17.385], [5.143, 8.263, 21.196], [6.889, 0.618, 23.201], [1.562, 8.234, 19.04], [5.921, 7.994, 12.311], [5.612, 1.692, 14.191], [10.374, 4.132, 19.542], [10.34, 0.222, 15.465], [1.887, 7.72, 15.693], [0.729, 10.003, 12.628], [4.198, 9.112, 14.691], [6.959, 9.451, 19.519], [0.844, 8.698, 12.63], [0.983, 8.035, 13.645], [4.182, 3.908, 15.063], [0.852, 0.967, 15.512], [5.003, 6.579, 17.876], [8.605, 4.197, 17.59], [10.613, 1.641, 19.065], [5.305, 9.489, 17.539], [3.167, 9.596, 15.228], [2.382, 6.831, 17.873], [3.716, 0.616, 16.798], [8.711, 7.428, 15.31]]}, "run_times": ["melt and quench of 2 cells with the learned potential PET-MAD, 64 runs (164 atoms): 2,156 to 4,932 s each on 4 vCPUs (AMD EPYC, Intel Xeon).", "r²SCAN relaxation, 125 runs (164 atoms): 141 to 1,114 s each on 16 vCPUs (AMD EPYC, Intel Xeon).", "HSE06 single point, 4 runs (164 atoms): 451 to 696 s each on 16 vCPUs (AMD EPYC)."]}